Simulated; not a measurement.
{"formula": "Ca2CuTeO6", "space_group": "P2_1/c", "property": "electric field gradients and quadrupole couplings", "method": {"name": "r²SCAN+U (U = 3 eV on Cu)", "program": "dft", "known_error": "In our tests on 74 crystals, none a known magnet or with a U, 83 quadrupole couplings lay typically 10% from the measured ones, but small ones can be far off, and in four salts with nearly degenerate d orbitals Fe's Mössbauer splittings were mostly 1.6 to 3 times too large."}, "notes": ["The gradients are for atoms at rest. Vzz is the tensor's principal value of largest size. A coupling is the size of eQVzz/h, for the isotope's tabulated quadrupole moment Q (Stone, IAEA, INDC(NDS)-0833, 2021). A site's number counts its element's sites in the structure's order.", "Spin–orbit coupling is left out, which can move the gradients at and beside Te. In our tests it moved some heavy elements' by next to nothing, and Bi's in Bi₂Se₃ by over half.", "The gradients are those of the magnetic state, whose order, uneven filling of the orbitals or slight distortion can give a site a gradient or an asymmetry that the structure's symmetry forbids. Where it makes a site's atoms differ, the largest is given. An NQR line leaves out the hyperfine field of that order, which would split it.", "The remaining notes are on the crystal's structure and ground state.", "In our tests on ten oxides and oxychlorides of divalent Cu, the gap in r²SCAN with a U missed measured ones by 0.4 eV on average, and was from 1.0 too narrow to 0.4 too wide.", "r²SCAN+U can choose the wrong magnetic order, or give one to a crystal that really has none."], "caution": "The crystal's structure or ground state is in some doubt; see the notes after the results.", "values": {"sites": {"Ca": {"Vzz_1e21_V_per_m2": -2.58, "asymmetry": 0.58, "isotope": "43Ca", "quadrupole_coupling_size_MHz": 2.55, "highest_NQR_line_MHz": 0.527}, "Cu": {"Vzz_1e21_V_per_m2": 22.7, "asymmetry": 0.03, "Vzz_axis": "towards a neighbouring O", "isotope": "63Cu", "quadrupole_coupling_size_MHz": 121, "highest_NQR_line_MHz": 60.5}, "Te": {"Vzz_1e21_V_per_m2": 7.82, "asymmetry": 0.16}, "O1": {"Vzz_1e21_V_per_m2": 11.8, "asymmetry": 0.25, "isotope": "17O", "quadrupole_coupling_size_MHz": 7.28, "highest_NQR_line_MHz": 2.16}, "O2": {"Vzz_1e21_V_per_m2": 12.0, "asymmetry": 0.11, "isotope": "17O", "quadrupole_coupling_size_MHz": 7.41, "highest_NQR_line_MHz": 2.22}, "O3": {"Vzz_1e21_V_per_m2": 12.0, "asymmetry": 0.07, "isotope": "17O", "quadrupole_coupling_size_MHz": 7.41, "highest_NQR_line_MHz": 2.22}}}, "structure": {"cell": {"a": 5.521, "b": 5.715, "c": 9.267, "beta": 126.46}, "sites": [["Ca", "4e", 0.2587, 0.0579, 0.7498], ["Cu", "2a", 0, 0, 0], ["Te", "2d", 0.5, 0, 0.5], ["O", "4e", 0.1548, 0.0344, 0.2496], ["O", "4e", 0.2599, 0.6818, 0.0457], ["O", "4e", 0.3713, 0.2182, 0.0498]], "relaxed_in": "r²SCAN+U (U = 3 eV on Cu)", "starting_structure": "a calculated one from the Alexandria database"}, "ground_state": {"method": "r²SCAN+U", "program": "dft", "energy_above_hull_meV_per_atom": 20, "magnetic_order": "antiferromagnetic"}, "notes_on_the_results": {"notes": ["Among the atoms of Cu, Vzz lies along 2 different directions.", "By Löwdin's projections, Cu's d orbitals hold 9.23 electrons, and dxy + dx²−y² − (dxz + dyz)/2 − dz² is +0.71, with z along the axis of Vzz. These counts move charge from anions to cations, so they compare only between sites with like neighbours, and to about 0.03 electron. A positive imbalance makes Vzz more positive, but uneven p orbitals, which aren't counted, often outweigh it.", "The remaining notes are on the crystal's structure and ground state.", "The electrons with a U may settle in several states, and this is the lowest that a search found in this cell."]}, "run_times": {"this_property": ["r²SCAN+U single point with electric field gradients (20 atoms, 160 k-points, spin-polarised): 46 s on 16 vCPUs (AMD EPYC).", "r²SCAN+U single point (20 atoms, 160 k-points, spin-polarised): 56 s on 16 vCPUs (AMD EPYC).", "Together these used 27 vCPU-minutes."]}}